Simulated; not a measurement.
{"formula": "TlHSeO4", "space_group": "P2_1/m", "property": "orbital make-up of the electronic states", "method": {"name": "r²SCAN, with Löwdin's projections of the states", "program": "our DFT code", "known_error": "In our tests on 61 crystals, our DFT code and VASP agreed within 0.05 eV on a centre and 1 point on a share nine times in ten, but another choice of orbitals often changes a share by 10 to 60% of itself, and typically moves a centre by 0.1 eV, or by 0.3 for an early metal's d and 0.7 for a metal's p."}, "notes": ["Our DFT code projects the states on free atoms' orbitals, made orthogonal by Löwdin's method, and our own script averages over energy, so counts and shares are approximate.", "A shell's centre is the mean energy of the middle 80% of its filled states, over all its element's atoms, and its marks are the means around their 10% and 90% points. Its count includes its share of the bonds, so a formally empty shell has one too.", "Energies are from the valence-band top, and states are counted down to −12 eV, or −17 for Tl 6s. A shell may have gaps between its marks, so its centre is a mean and needn't be a level. Weight in a distant band can pull a mark far out, and the centre too.", "The shares of the highest filled and the lowest empty state are means over any states that are degenerate with them. Those within 0.3 eV can differ, since a flatter band nearby can outweigh that state.", "The rest of the states lies in shells that aren't named, such as most elements' outer s, or in no orbital, as between the atoms.", "These states are calculated without spin–orbit coupling, which would split Se 4p and Tl 6p.", "The remaining notes are on the crystal's structure and ground state.", "The gap in r²SCAN is typically 20 to 30% too narrow, by our tests."], "caution": "Some of these results are doubtful; see the notes after them.", "values": {"filled_shells": {"Tl 6s": {"electrons_per_atom": 1.9, "centre_eV": -1.87, "lower_mark_eV": -4.3, "upper_mark_eV": -0.2}, "Tl 6p": {"electrons_per_atom": 0.4, "centre_eV": -2.85, "lower_mark_eV": -6.3, "upper_mark_eV": -0.9}, "H 1s": {"electrons_per_atom": 0.4, "centre_eV": -7.57, "lower_mark_eV": -10.5, "upper_mark_eV": -3.9}, "Se 4p": {"electrons_per_atom": 1.5, "centre_eV": -5.46, "lower_mark_eV": -7.3, "upper_mark_eV": -3.3}, "O 2p": {"electrons_per_atom": 4.8, "centre_eV": -2.45, "lower_mark_eV": -6.6, "upper_mark_eV": -0.6}}, "shares_within_0.3_eV_of_the_valence_band_top_percent": {"O 2p": 64, "Tl 6s": 33, "Tl 6p": 1, "the rest": 2}, "shares_within_0.3_eV_of_the_conduction_band_bottom_percent": {"Tl 6p": 47, "O 2p": 23, "H 1s": 2, "Se 4p": 1, "Tl 6s": 1, "the rest": 26}, "shares_of_the_highest_filled_state_percent": {"O 2p": 60, "Tl 6s": 37, "Tl 6p": 1, "the rest": 2}, "shares_of_the_lowest_empty_state_percent": {"Tl 6p": 45, "O 2p": 23, "H 1s": 3, "Se 4p": 1, "the rest": 28}}, "structure": {"cell": {"a": 5.386, "b": 5.859, "c": 6.931, "beta": 99.97}, "sites": [["Tl", "2e", 0.5012, 0.25, 0.7155], ["H", "2a", 0, 0, 0], ["Se", "2e", 0.9853, 0.25, 0.273], ["O", "2e", 0.2932, 0.25, 0.3181], ["O", "2e", 0.8501, 0.25, 0.4631], ["O", "4f", 0.1162, 0.5221, 0.8674]], "relaxed_in": "r²SCAN", "starting_structure": "a calculated one, made by putting other elements into a structure from the Materials Project or the Crystallography Open Database and relaxing it with the learned potential PET-OMat"}, "ground_state": {"method": "r²SCAN", "program": "our DFT code", "energy_above_hull_meV_per_atom": 27, "magnetic_order": "none"}, "notes_on_the_results": {"notes": ["What a shell has below the lowest energy that is counted, as in the 2s bands of N, O and F, is left out, so its count can be short. That limit may run through a band here, so the marks and centres of H 1s may depend on it.", "The remaining notes are on the crystal's structure and ground state.", "Another structure of this formula, one built by analogy with a form of GaHSeO₄, in space group Pnma, lies 23 meV per atom below the crystal."]}, "run_times": {"this_property": ["Our DFT code, r²SCAN single point with density of states (14 atoms, 100 k-points, 880-point k-mesh for the density of states): 37 s on 16 vCPUs (Intel Xeon)."]}}